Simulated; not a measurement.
{"formula": "Y3Mg2Ir2PtZn", "space_group": "Amm2", "property": "orbital make-up of the electronic states", "method": {"name": "r²SCAN, with Löwdin's projections of the states", "program": "our DFT code", "known_error": "In our tests on 61 crystals, our DFT code and VASP agreed within 0.05 eV on a centre and 1 point on a share nine times in ten, but another choice of orbitals often changes a share by 10 to 60% of itself, and typically moves a centre by 0.1 eV, or by 0.3 for an early metal's d and 0.7 for a metal's p."}, "notes": ["Our DFT code projects the states on free atoms' orbitals, made orthogonal by Löwdin's method, and our own script averages over energy, so counts and shares are approximate.", "A shell's centre is the mean energy of the middle 80% of its filled states, over all its element's atoms, and its marks are the means around their 10% and 90% points. Its count includes its share of the bonds, so a formally empty shell has one too.", "In our tests against measurement (in arXiv:1505.05245 and arXiv:2007.11150), r²SCAN put the d states of Zn and Cd 1.6 to 3.2 eV too high.", "Energies are from the Fermi level, and states are counted down to −12 eV, or −17 for Y 4d and Zn 3d. A shell may have gaps between its marks, so its centre is a mean and needn't be a level. Weight in a distant band can pull a mark far out, and the centre too.", "Densities of states are of both spins, and are converged to about 5%, except beside narrow peaks and in dips. Those at the Fermi level are averaged over about 0.1 eV, so beside a steep edge they take in its tail.", "The rest of the states lies in shells that aren't named, such as most elements' outer s, or in no orbital, as between the atoms. Most metals' empty p shells aren't projected on, so their neighbours' counts and shares take in part of that weight.", "The d shell of Y is wide enough to take in part of the neighbours' states, so its weight in the filled states and at the Fermi level can be too high.", "These states are calculated without spin–orbit coupling, which would split Ir 5d and Pt 5d."], "structure": {"cell": {"a": 3.971, "b": 12.562, "c": 7.253}, "sites": [["Y", "2a", 0, 0, 0], ["Y", "4d", 0, 0.2017, 0.3671], ["Mg", "4e", 0.5, 0.1221, 0.7003], ["Ir", "4e", 0.5, 0.1667, 0.0763], ["Pt", "2a", 0, 0, 0.5708], ["Zn", "2b", 0.5, 0, 0.3234]], "relaxed_in": "r²SCAN", "starting_structure": "a calculated one from the Open Quantum Materials Database"}, "values": {"filled_shells": {"Y 4d": {"electrons_per_atom": 2.2, "centre_eV": -2.63, "lower_mark_eV": -4.6, "upper_mark_eV": -0.5}, "Ir 5d": {"electrons_per_atom": 8.3, "centre_eV": -2.44, "lower_mark_eV": -3.4, "upper_mark_eV": -1.5}, "Pt 5d": {"electrons_per_atom": 9.3, "centre_eV": -3.58, "lower_mark_eV": -4.5, "upper_mark_eV": -2.6}, "Zn 3d": {"electrons_per_atom": 10.0, "centre_eV": -7.3, "lower_mark_eV": -7.4, "upper_mark_eV": -7.1}}, "states_at_the_fermi_level_per_eV_per_atom": 0.6, "mean_states_per_eV_per_atom_in_ranges_from_the_fermi_level": {"−1.5 to 0 eV": 0.42, "−0.3 to 0 eV": 0.51, "0 to 0.3 eV": 0.58, "0 to 1.5 eV": 0.62}, "shares_at_the_fermi_level_percent": {"Y 4d": 44, "Ir 5d": 14, "Pt 5d": 3, "the rest": 39}, "states_at_the_fermi_level_per_eV_per_atom_of_its_element": {"Y 4d": 0.8, "Ir 5d": 0.38, "Pt 5d": 0.14, "Zn 3d": 0.009}}, "ground_state": {"method": "r²SCAN", "program": "our DFT code", "energy_above_hull_meV_per_atom": 4, "magnetic_order": "none"}, "notes_on_the_results": {"notes": ["Within 1.5 eV of the Fermi level the density of states, per eV and atom and averaged over about 0.1 eV, is highest (0.73) at +0.55 eV. Within 1.5 eV of the Fermi level it is lowest (0.24) at −0.50 eV."]}, "run_times": {"this_property": ["Our DFT code, r²SCAN single point with density of states (9 atoms, 324 k-points, 2,057-point k-mesh for the density of states): 42 s on 16 vCPUs (AMD EPYC)."]}}